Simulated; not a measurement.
{"material": "amorphous Ge₄₄Ga₂₀Se₃₆", "nominal_atomic_percent": {"Ga": 20.0, "Ge": 44.0, "Se": 36.0}, "how_its_cells_were_made": "A learned potential (a NEP) cooled 6 melts of about 100 atoms (starting temperature 1200 K) at 0.7 K/ps, under 0.3 GPa, and another, PET-MAD, annealed them. VASP, in r²SCAN+rVV10 without spin, then relaxed each glass's atoms and volume at 0 K. The melts were cooled under a load, which was chosen to bring six trial glasses near their measured densities. So fast a quench leaves more disorder than a real glass has, and the composition may really crystallise or unmix.", "cell": "Number 4 of 6. One cell's values scatter about the glass's.", "atoms_in_the_cell": {"Ga": 20, "Ge": 44, "Se": 36}, "structure": {"method": "A learned potential's quench, last relaxed in r²SCAN+rVV10 by our DFT code.", "cubic_cell_side_angstrom": 13.589, "positions_angstrom": {"Ga": [[1.74, 11.22, 7.52], [12.76, 5.93, 12.79], [8.38, 12.78, 4.92], [3.87, 5.74, 5.41], [1.57, 3.97, 7.32], [6.51, 2.95, 7.02], [11.19, 2.11, 6.71], [11.74, 4.1, 9.67], [6.69, 10.01, 7.34], [2.38, 7.92, 11.78], [9.0, 11.47, 1.33], [8.65, 9.37, 4.64], [0.64, 12.89, 4.82], [5.75, 0.1, 12.93], [11.54, 10.78, 6.81], [3.72, 3.55, 2.18], [7.98, 6.92, 7.48], [0.71, 0.61, 9.66], [8.69, 12.4, 8.18], [12.47, 8.25, 2.45]], "Ge": [[6.75, 6.65, 11.4], [12.01, 10.72, 9.25], [2.6, 0.45, 1.58], [4.96, 9.02, 8.73], [12.37, 8.29, 9.39], [10.34, 2.93, 0.42], [12.48, 13.14, 0.76], [12.19, 6.44, 6.12], [6.0, 6.82, 9.05], [2.18, 1.99, 13.25], [9.79, 0.01, 11.81], [8.09, 13.35, 0.01], [2.05, 6.79, 2.11], [9.06, 1.26, 1.73], [2.81, 7.96, 5.69], [2.79, 9.18, 2.46], [5.42, 10.07, 10.9], [4.31, 10.23, 0.83], [10.81, 11.39, 11.36], [11.73, 1.31, 12.82], [2.66, 8.98, 7.92], [4.27, 5.19, 9.86], [6.86, 3.96, 3.04], [9.71, 3.24, 5.18], [1.24, 7.71, 9.52], [0.23, 1.95, 11.68], [0.76, 12.7, 2.37], [1.77, 5.25, 9.42], [8.78, 0.75, 9.68], [8.35, 1.47, 4.1], [11.57, 4.88, 1.12], [4.27, 1.84, 12.01], [9.68, 9.29, 12.13], [0.12, 4.35, 11.12], [1.2, 1.5, 7.38], [5.74, 3.47, 10.93], [11.13, 5.04, 4.26], [10.5, 7.2, 7.87], [0.73, 7.11, 4.47], [6.58, 1.82, 9.21], [11.22, 7.37, 11.4], [7.05, 4.54, 12.85], [5.02, 13.4, 8.86], [7.17, 8.91, 12.17]], "Se": [[2.03, 4.17, 0.62], [10.36, 12.83, 6.33], [10.69, 13.04, 2.45], [13.2, 1.38, 5.52], [12.54, 4.22, 7.34], [9.07, 3.32, 12.05], [3.32, 10.28, 12.19], [7.63, 11.09, 3.36], [6.44, 9.16, 0.86], [10.02, 9.36, 0.94], [8.4, 4.47, 6.82], [5.75, 2.59, 1.27], [2.61, 13.25, 6.37], [10.02, 6.19, 2.46], [8.76, 10.03, 8.65], [3.2, 1.11, 9.92], [4.69, 12.64, 1.37], [6.88, 8.18, 5.58], [10.9, 9.1, 5.05], [6.22, 12.31, 10.8], [12.79, 3.91, 2.93], [1.63, 4.76, 5.0], [2.81, 1.77, 3.51], [3.75, 9.87, 4.52], [4.82, 5.52, 3.16], [6.12, 2.09, 4.71], [4.4, 4.13, 7.14], [0.14, 10.69, 5.72], [4.3, 6.4, 12.16], [9.95, 5.78, 9.93], [0.66, 11.73, 9.66], [0.81, 10.41, 1.82], [6.67, 12.35, 6.61], [12.7, 11.27, 12.85], [11.02, 1.7, 9.09], [0.72, 7.65, 0.05]]}}, "density": {"method": "The volume that VASP's r²SCAN+rVV10 gave after the learned potential's quench.", "known_error": "It was about 4% under the measured density in 32 chalcogenide glasses and films.", "g_per_cm3": 4.92}, "thermal_conductivity": {"method": "Calculated by the harmonic theory of Allen and Feldman, in r²SCAN+rVV10 without spin, by our plane-wave PAW DFT code. That relaxed the cell's atoms again at its volume, to 0.003 eV/Å, and found its force constants by perturbation theory, at 420 eV and Γ. They were interpolated to 4×4×4 wavevectors. The long-ranged forces of the Born charges are left out in this cell, where the filled and empty levels at that k-point, which may be a defect's, lie within 0.5 eV, and the levels there are smeared by 0.05 eV. A mode's diffusivity sums its couplings to the others by the heat flux, and we gave that sum's delta function a Gaussian's standard deviation of 0.51 meV, which is four spacings of the lower half of the modes. The modes have Bose–Einstein statistics, and the structure is frozen at every temperature. Anharmonicity, the long free paths of sound waves, any electrons' heat and a film's interfaces are left out.", "known_error": "It usually reads low, and it failed its check on changes. For about 35 chalcogenide glasses and films at room temperature, it gave a median of about 0.75 of the measured value, and 0.6 to 1.15 for eight in ten. Most bulk selenides read about 0.7, as did Ge₂Sb₂Te₅, the best-measured film, while one laboratory's films and two Te-rich glasses mostly read high. It followed the changes among bulk Ge–Ga–Se glasses, but among like tellurides it did worse than assuming none. Other temperatures are unchecked, and many such glasses soften or crystallise below 600 K.", "at_300_k_w_per_m_k": 0.271, "along_x_y_and_z_at_300_k_w_per_m_k": [0.264, 0.265, 0.282], "by_temperature_w_per_m_k": {"100 K": 0.227, "150 K": 0.252, "200 K": 0.262, "250 K": 0.267, "300 K": 0.271, "400 K": 0.274, "500 K": 0.275, "600 K": 0.276}}, "run_times": ["r²SCAN+rVV10 relaxation, perturbation theory and Allen–Feldman sums in our DFT code (100 atoms): 2,649 s on 16 vCPUs (AMD EPYC)."]}